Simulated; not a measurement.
{"formula": "Eu2MgIrO6", "space_group": "P2_1/c", "property": "electronic permittivity and Born charges", "method": {"name": "HSE06 perturbation theory, with the ions held, on the structure from r²SCAN, in its magnetic order", "program": "dft", "known_error": "In our tests of HSE06 on 15 magnetic insulators, beside four in which it gave no value or didn't finish, the electronic permittivity was typically 6% from the measured one, and no crystal's mean error was much over 10%, except in two compounds of Eu, whose values were 20 and 51% too high, but no tested crystal had a moment on a 4d or 5d metal."}, "notes": ["HSE06, or a U, can also open a gap in a crystal that is really a metal, and an insulator's response then doesn't apply to it.", "The indices and the reflectance, at normal incidence, hold well below the gap and above the vibrations, and the polarisability is by Clausius and Mossotti's relation. A single permittivity is a mean over directions, and the single index and the reflectance follow from the mean electronic permittivity. The principal indices are listed lowest first, and the birefringence is their spread.", "Tensors have x along a and y in the plane of a and b, and a Born tensor is that of the atom at its site's listed position, with a row for each direction of the field. An element's sites are numbered in the structure's order.", "The structure's stability wasn't tested in HSE06.", "The remaining notes are on the crystal's structure and ground state.", "r²SCAN can make the volume of a compound of divalent Eu 5% too small. It also binds trivalent Eu too weakly, by about 0.6 eV for each Eu atom beyond its usual error, in our test against measurement.", "The magnetic orders were compared without spin–orbit coupling, which is strong on Ir, and can change which is lowest.", "r²SCAN can give a metal moments that are too large, or that the real one lacks, and can choose the wrong order."], "caution": "Some of these results are doubtful; see the notes after them.", "structure": {"cell": {"a": 5.463, "b": 5.604, "c": 9.493, "beta": 125.15}, "sites": [["Eu", "4e", 0.2395, 0.049, 0.7491], ["Mg", "2a", 0, 0, 0], ["Ir", "2d", 0.5, 0, 0.5], ["O", "4e", 0.1605, 0.1965, 0.4563], ["O", "4e", 0.2604, 0.7055, 0.4549], ["O", "4e", 0.3402, 0.0242, 0.254]], "relaxed_in": "r²SCAN", "starting_structure": "a calculated one from the Materials Project"}, "values": {"electronic_permittivity": 6.34, "refractive_index": 2.52, "principal_refractive_indices": [2.372, 2.448, 2.722], "birefringence": 0.349, "reflectance_below_the_gap": 0.186, "electronic_polarisability_Å3_per_formula_unit": 18.2, "electronic_permittivity_tensor": [[6.18, 0, 0.83], [0, 5.99, 0], [0.83, 0, 6.85]], "born_charges_e": [{"site": "Eu", "mean": 4.21, "tensor": [[4.31, 0.59, 0.43], [0.21, 4.01, 0.13], [0.02, 0.42, 4.32]]}, {"site": "Mg", "mean": 2.41, "tensor": [[2.34, 0.25, -0.24], [-0.04, 2.41, 0.13], [0.13, 0.11, 2.48]]}, {"site": "Ir", "mean": 2.95, "tensor": [[3.09, -0.6, -0.53], [-0.65, 2.34, -0.97], [-0.24, -0.12, 3.43]]}, {"site": "O1", "mean": -2.31, "tensor": [[-2.76, 0.39, -0.17], [0.5, -1.94, 0.31], [-0.21, -0.08, -2.22]]}, {"site": "O2", "mean": -2.16, "tensor": [[-1.84, -0.39, -0.32], [-0.21, -2.52, -0.1], [-0.22, -0.48, -2.12]]}, {"site": "O3", "mean": -2.43, "tensor": [[-2.43, 0.51, 0.45], [0.25, -1.91, 0.35], [0.47, 0.18, -2.94]]}]}, "ground_state": {"method": "r²SCAN", "program": "dft", "energy_above_hull_meV_per_atom": 0, "magnetic_order": "ferrimagnetic"}, "notes_on_the_results": {"notes": ["For one entry of the Born tensor of the site Ir, PBEsol+U, on its own structure, gives 1.43 e and HSE06 gives −0.65 e. So large a difference is rare in our runs, and either calculation's Born charges may be far off, as may any figure that rests on them.", "The crystal has no gap in r²SCAN, and a separate run found one of 0.83 eV in HSE06. That gap is without spin–orbit coupling, which could narrow or close it.", "Where the gap without exact exchange is narrow or closed, as it is here, HSE06's electronic permittivity can be far off.", "The remaining notes are on the crystal's structure and ground state.", "Its Eu has a moment of about 6 μB, which marks it as trivalent, or nearly so. The real trivalent ion has no moment in its ground state, since its orbital moment, which is left out here, cancels its spin. r²SCAN also puts its one empty majority-spin 4f level at or just above the Fermi level, which closes any real gap or makes it far too narrow.", "r²SCAN puts europium's filled 4f states too high, which often closes a gap, and then makes its magnetic order unreliable. In that functional the crystal's electrons nearly fill whole bands, so the real one may well be a semiconductor."]}, "run_times": {"this_property": ["HSE06 single point (20 atoms, 36 k-points, spin-polarised): 1.9 min on 16 vCPUs (Intel Xeon).", "HSE06 DFPT permittivity and Born charges with their ground state (20 atoms, 36 k-points, further k-points of its own for the field's response, spin-polarised): 24 min on 32 vCPUs (Intel Xeon).", "Together these used 13 vCPU-hours."]}}